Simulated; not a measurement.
{"formula": "SrYRh4", "space_group": "F-43m", "property": "electric field gradients and quadrupole couplings", "method": {"name": "r²SCAN", "program": "dft", "known_error": "In our tests on 74 crystals, 83 quadrupole couplings of various elements lay typically 10% from the measured ones, and within 25% four times in five, though small ones can be far off."}, "notes": ["The gradients are for atoms at rest. Vzz is the tensor's principal value of largest size."], "values": {"sites": {"Sr": {"Vzz_1e21_V_per_m2": 0.0}, "Y": {"Vzz_1e21_V_per_m2": 0.0}, "Rh": {"Vzz_1e21_V_per_m2": -3.86, "asymmetry": 0.0, "Vzz_axis": "along ⟨111⟩"}}}, "structure": {"cell": {"a": 7.586}, "sites": [["Sr", "4a", 0, 0, 0], ["Y", "4c", 0.25, 0.25, 0.25], ["Rh", "16e", 0.6247, 0.6247, 0.6247]], "relaxed_in": "r²SCAN", "starting_structure": "a calculated one from the Alexandria database"}, "ground_state": {"method": "r²SCAN", "program": "dft", "energy_above_hull_meV_per_atom": 12, "magnetic_order": "none"}, "notes_on_the_results": {"notes": ["Among the atoms of Rh, Vzz lies along 4 different directions.", "By Löwdin's projections, Rh's d orbitals hold 8.33 electrons, and dxy + dx²−y² − (dxz + dyz)/2 − dz² is +0.26, with z along the axis of Vzz. These counts move charge from anions to cations, so they compare only between sites with like neighbours, and to about 0.03 electron. A positive imbalance makes Vzz more positive, but uneven p orbitals, which aren't counted, often outweigh it."]}, "run_times": {"this_property": ["r²SCAN single point with electric field gradients, 2 runs (6 atoms): 15 s (12×12×12 k-mesh) and 25 s (15×15×15 k-mesh) on 4 vCPUs (AMD EPYC).", "r²SCAN single point (6 atoms, 9×9×9 k-mesh): 9 s on 4 vCPUs (AMD EPYC).", "Together these used 3.3 vCPU-minutes."]}}